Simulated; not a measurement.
{"formula": "Na2CdPuS4", "space_group": "P2/m", "property": "refractive index and optical absorption", "method": {"name": "r²SCAN by independent particles, moved to HSE06's gap, without excitons, local fields, phonons or spin–orbit coupling", "program": "dft", "known_error": "We have no test on magnets, and in our tests on 54 other crystals with direct gaps over 1.2 eV, it missed the refractive index measured below the gap by 3% on average."}, "notes": ["In a magnet one shift for all transitions is crude, and those within an ion's own shell, which colour many such crystals, are missing. With Pu, spin–orbit coupling could lower the edge by anything from almost nothing to about 1.2 eV, and no value from this spectrum is corrected for that. If p, d or f levels of Pu form a band edge, spin–orbit coupling mixes them, which can brighten a weak or forbidden transition, though not one that parity forbids. r²SCAN misplaces the f levels of Pu, so the transitions from or to them are unreliable.", "Spin–orbit coupling, which is left out, splits a partly filled f shell, and may change the gap and this spectrum markedly.", "The onsets share the error of HSE06's gap. We have no test on such magnets, and in our tests on four magnetic dioxides of actinides HSE06 missed the measured gap by 0.3 eV on average.", "The remaining notes are on the crystal's structure and ground state.", "A partly filled 5f shell has several states in r²SCAN, and a calculation can end in one that is up to 0.1 eV per atom above the lowest, with another gap and another ranking of the magnetic orders.", "r²SCAN puts the filled 5f levels of plutonium too high and the empty ones too low, so the real gap may be much wider than r²SCAN's.", "With spin–orbit coupling a gap in r²SCAN is usually too narrow, so it needn't be nearer the real one than the gap without.", "r²SCAN can choose the wrong magnetic order, or give one to a crystal that really has none."], "caution": "The crystal's structure or ground state is in some doubt; see the notes after the results.", "values": {"refractive_index_at_long_wavelengths": 2.44, "electronic_permittivity": 5.95, "refractive_index_at_589_nm": 2.55, "refractive_index_at_589_nm_by_polarisation": {"at 39° from a": 2.33, "at 20° from c": 2.68, "along b": 2.67}, "birefringence_at_long_wavelengths": 0.285, "birefringence_at_589_nm": 0.35, "abbe_number": null, "onset_of_direct_absorption_at_1_per_μm_eV": 1.74, "onset_above_band_gap_eV": 0.16, "onset_of_direct_absorption_at_10_per_μm_eV": 2.04, "direct_absorption_at_589_nm_per_μm": 12, "efficiency_of_an_ideal_solar_cell_0.5_μm_thick_by_direct_absorption_percent": 25.5}, "structure": {"cell": {"a": 6.711, "b": 3.986, "c": 7.032, "beta": 109.23}, "sites": [["Na", "1a", 0, 0, 0], ["Na", "1e", 0.5, 0.5, 0], ["Cd", "1f", 0, 0.5, 0.5], ["Pu", "1g", 0.5, 0, 0.5], ["S", "2m", 0.246, 0, 0.7244], ["S", "2n", 0.2652, 0.5, 0.2685]], "relaxed_in": "r²SCAN", "starting_structure": "a calculated one from the Alexandria database"}, "ground_state": {"method": "r²SCAN", "program": "dft", "energy_above_hull_meV_per_atom": 34, "magnetic_order": "antiferromagnetic"}, "notes_on_the_results": {"notes": ["Every transition is moved up by 0.73 eV, which makes the least direct gap 1.59 eV, as in HSE06. That is also its band gap, to within 0.02 eV.", "The transition across r²SCAN's least direct gap is forbidden or nearly so: its Kane energy 2|p|²/m is under 0.01 eV. The first transition at that point whose mean Kane energy is 1 eV or more lies 2.61 eV higher.", "The polarisations' onsets lie close together: their spread, from where one reaches 1 per μm to where all do, is 0.08 eV.", "Up to 9 eV, the mean ε₂, smoothed by 0.1 eV, has peaks of 2.4 at 2.1 eV, 5.3 at 4.2 eV, 4.9 at 5.0 eV and 6.8 at 7.9 eV.", "Light of 589 nm lies above the direct gap, so the index there is the real part of a complex one, which we haven't tested and which can change fast with the wavelength. The mean index doesn't rise from 656 nm to 486, where it is 2.78 and 2.51, so it has no Abbe number.", "Sunlight (AM1.5G) offers 26.0 mA/cm² above the band gap of 1.58 eV, of which a film 500 nm thick on a mirror, with no reflection at its front, absorbs 21.6. With only the radiative loss of a perfect absorber with that gap, a film's efficiency would be 25.5%.", "The remaining notes are on the crystal's structure and ground state.", "The ground state's moments on plutonium are the spins alone, without the orbital moments that spin–orbit coupling brings. The real moments on plutonium, and their order, may be quite different, or they may vanish."]}, "run_times": {"this_property": ["HSE06 single point with band energies, 2 runs (16 atoms, 3×3×3 k-mesh, bands at 8 k-points, spin-polarised): 11 to 12 min each on 16 vCPUs (Intel Xeon).", "PBEsol+U single point, 2 runs (16 atoms, 9 k-points, spin-polarised): 19 to 28 s each on 4 vCPUs (Intel Xeon).", "PBEsol+U search for the lowest filling of the orbitals (16 atoms, 9 k-points, spin-polarised, light settings): 2.0 min on 4 vCPUs (Intel Xeon).", "r²SCAN single point with independent-particle optics, 2 runs (16 atoms, 135 k-points, spin-polarised): 51 s (1 k-point for the optics, 48 empty bands) and 11 min (91 empty bands, k·p interpolation between the k-points) on 16 vCPUs.", "Together these used 9.6 vCPU-hours."]}}